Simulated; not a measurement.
{"material": "amorphous Ga₀.₇Nb₀.₃O₁.₈ on monolayer MoS₂", "family": "amorphous insulators on monolayer channels", "design": {"channel": "MoS2", "host": "Ga", "guest": "Nb", "share": 0.3, "nitrogen": 0}, "what": "one periodic stack of amorphous Ga₀.₇Nb₀.₃O₁.₈ and monolayer MoS₂, with two interfaces", "formula": "Ga31Mo12Nb13H8O83S24", "method": "A stack is periodic, with one perfect trigonal prismatic sheet of 12 formula units between the two faces of a film of the insulator. The film was melted and quenched alone by the learned potential PET-MAD, with every mass set to 25 u, and four hydrogens on each face, which extra anions balance (two H₂O in an oxide). Restraints kept it within 21 Å, the anions apart, and each hydrogen on an anion near its face. That potential, with D3's dispersion, laid the sheet on the film and set the stack's height. Then r²SCAN+rVV10 relaxed its atoms for up to about eight steps at Γ, and r²SCAN at one other k-point lined up the sheet and the film's middle by the potentials at their atoms. The insulator's edges are medians over 6 cells of the glass alone, which PET-MAD quenched and r²SCAN relaxed. They are from PBE0 with 1/ε∞ of exact exchange, in one snapshot of PET-MAD's zero-point and 300 K vibrations. The sheet is cut from the 2H crystal, as r²SCAN+rVV10 relaxes that. Its edges are the free sheet's in HSE06, each moved as spin–orbit coupling moves r²SCAN's. The code is our DFT code, but for the crystal, the spin–orbit shifts and the glass's ε∞, which are VASP's.", "check_against_measurements": {"summary": "This method failed its check, against 20 barriers for holes by photoemission on MoS₂ and WS₂ of one or more layers. A change of insulator was 1.31 eV off (root mean square), where 0.5 was allowed and predicting no change gives 1.28. The values were 1.0 eV off, and the worst, one each of TiO₂ and ZnO, 2.5 eV. Three changes of channel on silica were 0.95 eV off, against 0.57. Six conduction edges by internal photoemission were from 0.4 eV too low to 1.4 eV too high. These figures are from before hydrogen was tethered to the anions in the melt. The channel's gap, which the barrier for electrons subtracts, is unchecked, as are the density, the permittivity and the bonds.", "properties": {}}, "caveats": ["The barriers rest on the dipoles of the film's faces, which the potential and the assumed amount of hydrogen set, and the standard errors leave that out. The potential feels no long-range field, and nothing keeps a film unpolarised. So a stack's barriers are for the film's middle, between faces whose own can differ by 2 eV. An insulator that is grown on a sheet may meet it quite differently, and its screening of the sheet's gap isn't included.", "A stack has a gap if r²SCAN gives it over 0.3 eV at its one k-point. The others are averaged in, and the mean is unsound if they are the majority.", "By our own rule, a cell is partly crystallised if its cations' strongest Bragg peak is over half a perfect crystal's. Glassy ones have 0.15 to 0.4 of it, and some lie between.", "The hybrid's gaps of these glasses can miss those of real films by about 2 eV either way. Silica's is 9.9 eV against a measured 8.9 (Afanas'ev and Stesmans, 2000).", "The quick quench leaves defects in some films, such as molecules of water, or silicon with under four anions."], "this_stack": {"electron_barrier_ev": 0.908, "hole_barrier_ev": 2.908, "r2scan_gap_at_one_k_point_ev": 2.071}, "mean_of_all_stacks": {"electron_barrier_ev": 1.098, "hole_barrier_ev": 2.716, "percent_with_a_gap": 100.0}, "partly_crystallised": false, "strongest_bragg_peak_of_the_cations": 0.213, "closest_pair_across_without_hydrogen": {"atoms": "S–O", "angstrom": 2.92}, "hydrogens_on_no_anion": 0, "oxygens_with_two_or_more_hydrogens": 0, "quench_ps": 15.3, "structure_from_learned_potential": {"lattice_angstrom": [[11.0, 0.0, 0.0], [-5.5, 9.526, 0.0], [0.0, 0.0, 25.553]], "sites_fractional": [["Mo", 0.1408, 0.6468, 0.0549], ["S", 0.8083, 0.3136, 0.9949], ["S", 0.8051, 0.3102, 0.1147], ["Mo", 0.3078, 0.9795, 0.0552], ["S", 0.9741, 0.6466, 0.9943], ["S", 0.9742, 0.6465, 0.116], ["Mo", 0.141, 0.1457, 0.0549], ["S", 0.8081, 0.8128, 0.9943], ["S", 0.8081, 0.8133, 0.1158], ["Mo", 0.3082, 0.4797, 0.0547], ["S", 0.9741, 0.1451, 0.994], ["S", 0.9739, 0.1459, 0.1157], ["Mo", 0.4744, 0.8126, 0.0551], ["S", 0.1409, 0.4797, 0.994], ["S", 0.1395, 0.4789, 0.1147], ["Mo", 0.4743, 0.312, 0.0549], ["S", 0.1416, 0.9792, 0.9942], ["S", 0.1412, 0.9797, 0.116], ["Mo", 0.6409, 0.6457, 0.0552], ["S", 0.308, 0.3124, 0.9939], ["S", 0.3081, 0.3136, 0.1154], ["Mo", 0.8075, 0.9789, 0.0548], ["S", 0.4748, 0.6468, 0.9942], ["S", 0.4738, 0.6461, 0.1159], ["Mo", 0.6387, 0.1441, 0.0543], ["S", 0.3085, 0.8136, 0.9943], ["S", 0.3077, 0.8127, 0.1159], ["Mo", 0.807, 0.4796, 0.0553], ["S", 0.4726, 0.1453, 0.994], ["S", 0.474, 0.1459, 0.116], ["Mo", 0.9747, 0.8132, 0.0551], ["S", 0.6406, 0.4786, 0.9943], ["S", 0.6407, 0.4786, 0.1162], ["Mo", 0.9737, 0.3113, 0.0547], ["S", 0.6407, 0.9782, 0.9939], ["S", 0.641, 0.9795, 0.1157], ["Ga", 0.6201, 0.1047, 0.7314], ["O", 0.6418, 0.448, 0.8332], ["Ga", 0.5337, 0.1128, 0.2912], ["Ga", 0.4065, 0.3142, 0.6762], ["O", 0.2539, 0.4369, 0.5151], ["Ga", 0.5831, 0.5904, 0.6204], ["O", 0.5871, 0.1876, 0.3568], ["O", 0.2556, 0.3941, 0.3196], ["O", 0.8579, 0.4821, 0.6216], ["O", 0.6787, 0.9704, 0.7267], ["O", 0.964, 0.2126, 0.6759], ["O", 0.4803, 0.1654, 0.4473], ["O", 0.9765, 0.8829, 0.5283], ["Ga", 0.6561, 0.5251, 0.4913], ["Ga", 0.7988, 0.7904, 0.711], ["O", 0.8886, 0.4318, 0.8225], ["O", 0.1624, 0.4614, 0.4084], ["O", 0.8722, 0.9466, 0.4234], ["O", 0.1582, 0.4384, 0.7502], ["O", 0.4312, 0.58, 0.8198], ["O", 0.1268, 0.0211, 0.6242], ["Ga", 0.4333, 0.1124, 0.5156], ["O", 0.9615, 0.2026, 0.3691], ["Ga", 0.0759, 0.5311, 0.3634], ["Ga", 0.9078, 0.1468, 0.3016], ["O", 0.6698, 0.8619, 0.5165], ["Ga", 0.7923, 0.5566, 0.3669], ["Ga", 0.2383, 0.8687, 0.4377], ["O", 0.4803, 0.4483, 0.7293], ["O", 0.8792, 0.7015, 0.6764], ["Ga", 0.8097, 0.373, 0.2654], ["O", 0.2638, 0.1399, 0.5318], ["Nb", 0.2282, 0.5882, 0.4911], ["Ga", 0.6912, 0.3095, 0.8341], ["O", 0.6449, 0.7383, 0.6685], ["Ga", 0.2688, 0.1639, 0.2913], ["Ga", 0.8751, 0.1244, 0.438], ["O", 0.0169, 0.2326, 0.244], ["O", 0.0953, 0.2099, 0.4526], ["O", 0.4708, 0.4003, 0.5017], ["Nb", 0.1318, 0.7772, 0.7734], ["O", 0.9635, 0.7211, 0.8104], ["Nb", 0.415, 0.8069, 0.3455], ["O", 0.3568, 0.1433, 0.7059], ["Ga", 0.9751, 0.4072, 0.7602], ["O", 0.7773, 0.4704, 0.5113], ["O", 0.9199, 0.4311, 0.2078], ["Nb", 0.6094, 0.7923, 0.4443], ["Ga", 0.4956, 0.2884, 0.3907], ["O", 0.3668, 0.2822, 0.8129], ["Ga", 0.3332, 0.4364, 0.2486], ["Ga", 0.8003, 0.8327, 0.5514], ["Ga", 0.3233, 0.9766, 0.6742], ["Ga", 0.9525, 0.2854, 0.5434], ["O", 0.3287, 0.0329, 0.2812], ["O", 0.2661, 0.9261, 0.5064], ["O", 0.534, 0.7436, 0.3679], ["O", 0.8712, 0.7432, 0.3523], ["O", 0.1263, 0.1073, 0.3396], ["O", 0.9826, 0.4212, 0.3058], ["O", 0.3322, 0.3021, 0.4148], ["O", 0.4388, 0.2928, 0.3216], ["O", 0.6719, 0.9894, 0.4206], ["O", 0.5607, 0.9018, 0.611], ["Ga", 0.5408, 0.8364, 0.6807], ["Ga", 0.6081, 0.1157, 0.4198], ["O", 0.8349, 0.2221, 0.7626], ["Nb", 0.2792, 0.2911, 0.4917], ["O", 0.1691, 0.6825, 0.4453], ["Nb", 0.556, 0.524, 0.7927], ["O", 0.3816, 0.664, 0.7113], ["O", 0.6086, 0.2636, 0.2444], ["Ga", 0.068, 0.4313, 0.2386], ["Ga", 0.8692, 0.0916, 0.7304], ["Nb", 0.9958, 0.636, 0.6565], ["O", 0.0181, 0.4465, 0.5055], ["O", 0.6549, 0.1952, 0.8881], ["O", 0.8651, 0.9606, 0.3076], ["O", 0.7846, 0.2213, 0.5828], ["O", 0.7216, 0.6915, 0.7732], ["O", 0.2492, 0.5276, 0.2234], ["O", 0.5001, 0.9286, 0.2903], ["O", 0.1203, 0.9149, 0.4076], ["O", 0.2825, 0.696, 0.5497], ["O", 0.3996, 0.9165, 0.3988], ["O", 0.2465, 0.2415, 0.2333], ["Nb", 0.9778, 0.9254, 0.3735], ["Nb", 0.6833, 0.3124, 0.6121], ["O", 0.7557, 0.1611, 0.2753], ["O", 0.2353, 0.3038, 0.6656], ["O", 0.9376, 0.974, 0.7183], ["O", 0.5657, 0.4167, 0.6364], ["Nb", 0.2547, 0.4935, 0.6684], ["O", 0.0791, 0.2499, 0.5772], ["O", 0.3985, 0.5567, 0.6203], ["Ga", 0.868, 0.4309, 0.4621], ["O", 0.4512, 0.9449, 0.7072], ["O", 0.0023, 0.5719, 0.7295], ["O", 0.5197, 0.5136, 0.241], ["O", 0.6476, 0.4542, 0.4114], ["O", 0.3292, 0.9649, 0.6037], ["O", 0.8579, 0.116, 0.5103], ["Ga", 0.6952, 0.027, 0.5544], ["O", 0.645, 0.2218, 0.6745], ["O", 0.6916, 0.6434, 0.5617], ["O", 0.2294, 0.6798, 0.3319], ["O", 0.6888, 0.6828, 0.453], ["Ga", 0.3791, 0.1415, 0.7795], ["O", 0.93, 0.5325, 0.399], ["O", 0.4222, 0.6854, 0.4629], ["O", 0.2425, 0.9624, 0.7939], ["O", 0.7934, 0.2499, 0.4391], ["Ga", 0.5731, 0.4035, 0.2707], ["O", 0.1609, 0.8195, 0.6995], ["Nb", 0.0238, 0.1217, 0.6305], ["O", 0.0733, 0.7497, 0.595], ["O", 0.536, 0.2293, 0.5676], ["O", 0.5293, 0.0051, 0.5212], ["Nb", 0.1393, 0.9262, 0.5631], ["O", 0.2248, 0.6963, 0.8051], ["O", 0.5636, 0.1817, 0.7844], ["O", 0.1268, 0.5342, 0.6431], ["O", 0.7523, 0.486, 0.3002], ["Ga", 0.3078, 0.6012, 0.7792], ["Ga", 0.4099, 0.8721, 0.5705], ["Nb", 0.1705, 0.305, 0.3805], ["O", 0.8514, 0.9789, 0.6014], ["H", 0.2904, 0.9645, 0.2536], ["H", 0.1041, 0.2217, 0.2375], ["H", 0.769, 0.8868, 0.3032], ["H", 0.7457, 0.1303, 0.2392], ["H", 0.723, 0.239, 0.9156], ["H", 0.9079, 0.5284, 0.8251], ["H", 0.2749, 0.2714, 0.8086], ["H", 0.8717, 0.7107, 0.7999]]}, "structure_after_r2scan": {"lattice_angstrom": [[11.0, 0.0, 0.0], [-5.5, 9.526, 0.0], [0.0, 0.0, 25.553]], "sites_fractional": [["Mo", 0.0977, 0.6038, 0.0609], ["S", 0.7655, 0.2708, 0.0007], ["S", 0.7643, 0.2693, 0.1219], ["Mo", 0.2649, 0.9371, 0.0608], ["S", 0.9313, 0.6036, 0.9996], ["S", 0.9315, 0.6054, 0.1218], ["Mo", 0.0984, 0.1041, 0.0602], ["S", 0.7646, 0.7705, 0.9994], ["S", 0.7647, 0.7702, 0.1217], ["Mo", 0.2655, 0.4377, 0.0599], ["S", 0.9311, 0.1035, 0.9994], ["S", 0.9317, 0.1031, 0.1218], ["Mo", 0.4315, 0.7701, 0.0609], ["S", 0.0975, 0.4373, 0.9994], ["S", 0.0987, 0.4363, 0.121], ["Mo", 0.4319, 0.2704, 0.0604], ["S", 0.0987, 0.9372, 0.9994], ["S", 0.0982, 0.9377, 0.1217], ["Mo", 0.5982, 0.6036, 0.0606], ["S", 0.2655, 0.2705, 0.9989], ["S", 0.2652, 0.2715, 0.1205], ["Mo", 0.7646, 0.9369, 0.0607], ["S", 0.4325, 0.6048, 0.9992], ["S", 0.4317, 0.603, 0.1216], ["Mo", 0.5975, 0.1031, 0.0608], ["S", 0.2648, 0.7702, 0.9999], ["S", 0.2647, 0.7702, 0.1221], ["Mo", 0.7652, 0.4376, 0.0612], ["S", 0.4315, 0.1033, 0.9995], ["S", 0.4312, 0.1039, 0.122], ["Mo", 0.9316, 0.7708, 0.0604], ["S", 0.5989, 0.4371, 0.9996], ["S", 0.598, 0.437, 0.122], ["Mo", 0.9316, 0.2699, 0.0608], ["S", 0.5977, 0.9368, 0.9996], ["S", 0.5983, 0.9371, 0.1221], ["Ga", 0.6386, 0.1237, 0.7246], ["O", 0.6699, 0.4699, 0.8249], ["Ga", 0.5391, 0.1213, 0.2916], ["Ga", 0.4268, 0.3297, 0.6707], ["O", 0.2631, 0.4537, 0.5145], ["Ga", 0.5983, 0.6066, 0.6175], ["O", 0.5913, 0.1941, 0.3575], ["O", 0.2651, 0.4098, 0.3232], ["O", 0.8783, 0.4913, 0.6211], ["O", 0.7007, 0.9924, 0.7194], ["O", 0.9873, 0.2324, 0.6676], ["O", 0.4743, 0.1641, 0.4459], ["O", 0.9849, 0.8867, 0.5249], ["Ga", 0.655, 0.5283, 0.494], ["Ga", 0.8194, 0.8108, 0.7052], ["O", 0.9116, 0.4472, 0.8208], ["O", 0.1667, 0.4686, 0.4112], ["O", 0.8797, 0.9518, 0.424], ["O", 0.1824, 0.458, 0.7467], ["O", 0.4557, 0.5972, 0.8151], ["O", 0.1415, 0.0249, 0.6224], ["Ga", 0.435, 0.1189, 0.5147], ["O", 0.9661, 0.2115, 0.3713], ["Ga", 0.0822, 0.5469, 0.3692], ["Ga", 0.9157, 0.1569, 0.3033], ["O", 0.6738, 0.8689, 0.513], ["Ga", 0.7949, 0.5635, 0.3717], ["Ga", 0.2483, 0.8782, 0.4338], ["O", 0.5018, 0.4678, 0.7225], ["O", 0.897, 0.7162, 0.6733], ["Ga", 0.8151, 0.3842, 0.2705], ["O", 0.2697, 0.1403, 0.5317], ["Nb", 0.2301, 0.594, 0.4877], ["Ga", 0.7117, 0.3273, 0.8297], ["O", 0.6643, 0.7581, 0.6635], ["Ga", 0.2768, 0.1772, 0.2925], ["Ga", 0.8713, 0.1265, 0.4356], ["O", 0.0263, 0.2491, 0.2471], ["O", 0.104, 0.2181, 0.4544], ["O", 0.4706, 0.4026, 0.5069], ["Nb", 0.1537, 0.7938, 0.7703], ["O", 0.9875, 0.7412, 0.8082], ["Nb", 0.4223, 0.8117, 0.3425], ["O", 0.3782, 0.1599, 0.7009], ["Ga", 0.9993, 0.4268, 0.7588], ["O", 0.7627, 0.4551, 0.5178], ["O", 0.9224, 0.4396, 0.2124], ["Nb", 0.6128, 0.7942, 0.4409], ["Ga", 0.4986, 0.2945, 0.3928], ["O", 0.3948, 0.3021, 0.8076], ["Ga", 0.3422, 0.4555, 0.2518], ["Ga", 0.8106, 0.8471, 0.5462], ["Ga", 0.3374, 0.9908, 0.6694], ["Ga", 0.969, 0.288, 0.5402], ["O", 0.3336, 0.0443, 0.2826], ["O", 0.2703, 0.9281, 0.5032], ["O", 0.5421, 0.7478, 0.3645], ["O", 0.8816, 0.7503, 0.3556], ["O", 0.1327, 0.1227, 0.3402], ["O", 0.9888, 0.4366, 0.3108], ["O", 0.3396, 0.315, 0.4187], ["O", 0.4441, 0.3048, 0.3247], ["O", 0.6769, 0.9917, 0.4167], ["O", 0.5744, 0.9153, 0.6059], ["Ga", 0.5579, 0.8533, 0.6761], ["Ga", 0.6014, 0.1103, 0.4193], ["O", 0.8598, 0.243, 0.7571], ["Nb", 0.2775, 0.2956, 0.4959], ["O", 0.1727, 0.6898, 0.4393], ["Nb", 0.5796, 0.5435, 0.7862], ["O", 0.4026, 0.6825, 0.7077], ["O", 0.6143, 0.2763, 0.2473], ["Ga", 0.0745, 0.4484, 0.2427], ["Ga", 0.8904, 0.1148, 0.7228], ["Nb", 0.0116, 0.6468, 0.6549], ["O", 0.0204, 0.4509, 0.5044], ["O", 0.6654, 0.2096, 0.8829], ["O", 0.8743, 0.9704, 0.3085], ["O", 0.7971, 0.232, 0.5764], ["O", 0.7419, 0.7134, 0.7671], ["O", 0.2565, 0.5469, 0.2287], ["O", 0.5037, 0.9368, 0.2882], ["O", 0.1357, 0.9326, 0.4049], ["O", 0.2888, 0.7055, 0.5454], ["O", 0.4115, 0.9232, 0.3968], ["O", 0.2593, 0.2622, 0.2359], ["Nb", 0.9855, 0.9352, 0.3734], ["Nb", 0.6987, 0.3279, 0.6049], ["O", 0.7626, 0.1708, 0.2776], ["O", 0.2541, 0.3161, 0.6602], ["O", 0.9583, 0.9964, 0.7094], ["O", 0.5842, 0.4328, 0.6297], ["Nb", 0.2715, 0.5059, 0.6665], ["O", 0.1007, 0.2475, 0.5681], ["O", 0.4149, 0.5734, 0.6178], ["Ga", 0.8582, 0.4254, 0.4661], ["O", 0.4697, 0.9631, 0.7016], ["O", 0.0223, 0.5892, 0.7284], ["O", 0.5291, 0.5327, 0.2469], ["O", 0.6527, 0.4547, 0.4169], ["O", 0.3375, 0.9667, 0.5994], ["O", 0.8684, 0.1172, 0.5078], ["Ga", 0.7014, 0.0392, 0.5487], ["O", 0.6694, 0.243, 0.6686], ["O", 0.7037, 0.6573, 0.558], ["O", 0.2347, 0.6892, 0.3329], ["O", 0.6911, 0.6839, 0.4521], ["Ga", 0.4019, 0.159, 0.7745], ["O", 0.9261, 0.532, 0.4045], ["O", 0.4258, 0.6957, 0.4589], ["O", 0.2655, 0.9803, 0.7888], ["O", 0.7835, 0.2455, 0.4426], ["Ga", 0.5782, 0.4154, 0.2733], ["O", 0.1795, 0.8332, 0.6961], ["Nb", 0.043, 0.1282, 0.6267], ["O", 0.0828, 0.7522, 0.5912], ["O", 0.5364, 0.2217, 0.5695], ["O", 0.5354, 0.0126, 0.5153], ["Nb", 0.1467, 0.9271, 0.5596], ["O", 0.2466, 0.7132, 0.802], ["O", 0.5871, 0.2014, 0.7785], ["O", 0.1463, 0.5496, 0.6413], ["O", 0.7541, 0.4944, 0.305], ["Ga", 0.3332, 0.6222, 0.7758], ["Ga", 0.4208, 0.8785, 0.5658], ["Nb", 0.1798, 0.3145, 0.3826], ["O", 0.871, 0.9886, 0.5984], ["H", 0.2943, 0.9767, 0.2545], ["H", 0.1129, 0.2391, 0.2397], ["H", 0.7813, 0.8942, 0.3004], ["H", 0.7581, 0.1482, 0.2406], ["H", 0.721, 0.2489, 0.914], ["H", 0.9315, 0.5438, 0.8248], ["H", 0.3016, 0.2864, 0.8136], ["H", 0.8958, 0.7289, 0.7973]]}, "definitions": "The barrier for holes is the channel's valence edge less the insulator's, and that for electrons is the insulator's conduction edge less the channel's. By our own rule, the glass's valence edge passes over one filled level for every 20 anions, which in oxides usually puts it 0.2 to 0.7 eV under the highest, and with nitrogen can put it further. Its conduction edge passes over up to as many empty levels that are spread over fewer than ten atoms.", "run_times": ["r²SCAN and HSE06 on the channel in our DFT code, 2 runs (3 to 12 atoms): 8 to 30 s each on 16 vCPUs (AMD EPYC, Intel Xeon).", "melt, quench and vibrations of the glass with PET-MAD, 6 runs (112 atoms): 2,828 to 3,188 s each on 4 vCPUs (AMD EPYC).", "r²SCAN relaxation of the glass in our DFT code, 6 runs (112 atoms): 239 to 652 s each on 16 vCPUs (AMD EPYC).", "levels of the glass in our DFT code, once with HSE06 and twice with dielectric-dependent PBE0, 6 runs (112 atoms): 345 to 724 s each on 16 vCPUs (AMD EPYC, Intel Xeon).", "melt and quench of the film with PET-MAD, 16 runs (135 atoms): 1,476 to 3,249 s each on 4 vCPUs (AMD EPYC, Intel Xeon).", "relaxation of the sheet on the film with PET-MAD and D3, 16 runs (171 atoms): 397 to 659 s each on 4 vCPUs (AMD EPYC, Intel Xeon).", "r²SCAN+rVV10 relaxation of the stack in our DFT code, 16 runs (171 atoms): 58 to 159 s each on 16 vCPUs (AMD EPYC, Intel Xeon)."]}